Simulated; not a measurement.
{"formula": "AgVF5", "space_group": "C2/c", "property": "magnetic ordering temperature, exchange couplings and magnons", "method": {"name": "r²SCAN+U (U = 1 eV on V) fit to collinear orders' energies, with a classical Monte Carlo", "program": "The DFT code and UppASD 6.0.2", "known_error": "On oxides and fluorides with a U it was mostly too low, and came within a quarter of the measured ordering temperature for 7 of 9 in our first test but only 1 of 11 in a second, where it gave 0.1 to 2 times the measured one, and it was far too high for a ferromagnetic iodide."}, "notes": ["These values belong to the calculated collinear order, which may well not be the real one, and another order would have others.", "The couplings are from the energies of collinear orders, with the relaxed crystal held. 16 runs were made, in cells of up to 28 atoms. The k-meshes have 50 to 120 points.", "The model leaves out anisotropy, which can hold a collinear order against a small gain.", "The Curie–Weiss temperature is much rougher than an ordering temperature, and can have the wrong sign where couplings compete.", "A coupling's neighbours are the number of such pairs that an atom of its first site has, on average.", "With the same couplings, quantum spins S would have mean-field and Curie–Weiss temperatures (S + 1)/S times as large as these classical ones.", "With a U the couplings and magnons may still be too strong. Classical spins order too low, which can hide that in the temperature.", "The remaining notes are on the crystal's structure and ground state.", "In our tests on five chlorides and bromides, the gap in r²SCAN with a U was up to 1.5 eV too narrow. We have tested no fluoride, whose gap may be several eV too narrow.", "r²SCAN+U can choose the wrong magnetic order, or give one to a crystal that really has none.", "A U can give moments to a compound with one d electron that really has none, as it does the metal SrVO₃, and VO₂, whose ions really pair."], "caution": "Some of these results are doubtful; see the notes after them.", "values": {"neel_temperature_K": null, "mean_field_temperature_K": null, "curie_weiss_temperature_K": -2.1, "model_keeps_the_order": false, "magnon_bandwidth_meV": null, "mean_spins_with_what_they_induce_μB": {"V": 1.0}, "chief_couplings": [{"pair": "V–V", "distance_Å": 3.83, "neighbours": 2, "spins": "opposed", "J_meV": -0.53}, {"pair": "V–V", "distance_Å": 5.51, "neighbours": 4, "spins": "parallel", "J_meV": 0.04}, {"pair": "V–V", "distance_Å": 5.67, "neighbours": 4, "spins": "opposed", "J_meV": 0.05}, {"pair": "V–V", "distance_Å": 6.52, "neighbours": 2, "spins": "parallel", "J_meV": -0.05}, {"pair": "V–V", "distance_Å": 7.56, "neighbours": 4, "spins": "opposed", "J_meV": 0.01}, {"pair": "V–V", "distance_Å": 7.66, "neighbours": 2, "spins": "parallel", "J_meV": 0.09}]}, "structure": {"cell": {"a": 8.879, "b": 6.523, "c": 7.658, "beta": 112.25}, "sites": [["Ag", "4e", 0, 0.4799, 0.25], ["V", "4a", 0, 0, 0], ["F", "4e", 0, 0.0391, 0.25], ["F", "8f", 0.0529, 0.2764, 0.0018], ["F", "8f", 0.2089, 0.0678, 0.5999]], "relaxed_in": "r²SCAN+U (U = 1 eV on V)", "starting_structure": "a calculated one from the Alexandria database"}, "ground_state": {"method": "r²SCAN+U", "program": "dft", "energy_above_hull_meV_per_atom": 0, "magnetic_order": "antiferromagnetic", "kind_of_order_is_decided_in_this_method": false}, "notes_on_the_results": {"notes": ["They are fitted to E = −Σ J e·e over pairs of unit vectors, so a positive J favours parallel spins. There are 7 couplings, out to 7.7 Å, which take in those of longer bonds. The fit has no separate term for one bond within that reach, at 7.61 Å, so its coupling is either missing or taken in by others. The fit misses the energies by 0.00 meV per spin, where those energies span 1.3 meV per spin. One of the orders lies 0.15 meV per spin below the calculated order.", "All of one atom's couplings add up to: V +1.06 meV. In such a sum each counts as positive where it favours this order. In the model, parallel spins lie 0.80 meV per spin above this order, with the structure held.", "Cooled in UppASD, the model ends in a spiral or canted state, 0.15 meV per spin below this order. That gain is 22.4% of the cooled state's energy. In that state the V–V pairs at 5.67 Å that are opposed in this order have a mean cosine of 0.00, and the V–V pairs at 6.52 Å that are parallel in this order have a mean cosine of −1.00.", "In a classical Monte Carlo (UppASD) the cooled state orders at 1.6 K, against 5.3 K in mean field. Since that state isn't the collinear order that was calculated, neither of its temperatures is given as a value. In one direction its order has next to no stiffness, since its layers or chains are hardly coupled or since couplings cancel, and a lone layer or chain of such spins never quite orders. So the Monte Carlo's figure is only an estimate: the temperature at which the order spreads across the finite sample that was simulated, or across one of its layers. Whether and where the real crystal orders would depend on its anisotropy and on quantum fluctuations, which are left out.", "The remaining notes are on the crystal's structure and ground state.", "The magnetic order is undecided, since the lowest states are too close to rank with confidence.", "The gap depends on the order: in r²SCAN+U and on the same k-points, another state, with a net moment of 1.0 μB per formula unit, has a gap that is 0.19 eV narrower."]}, "run_times": {"this_property": ["r²SCAN+U single point, 16 runs (spin-polarised): from 17 s (14 atoms, 120 k-points) to 84 s (28 atoms, 60 k-points) on 16 vCPUs (Intel Xeon), summing to 13 min.", "UppASD, classical Heisenberg Monte Carlo temperature scan with the model's ground state (2 spins and 18 couplings per cell, supercells of some thousands of spins): 33 s on 16 vCPUs (AMD EPYC).", "Together these used 3.7 vCPU-hours."]}}